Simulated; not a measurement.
{"formula": "C26H30O19", "space_group": "C2", "property": "relaxed structure and formation energy", "method": {"name": "r²SCAN+rVV10", "program": "dft", "known_error": "On molecular and organic crystals with hydrogen in our tests, none with a Hubbard U, it put 14 formation energies 0.1 eV per atom below their measured enthalpies, and made volumes 5% too small, on average. Its competing phases and elements may have used any of our builds. Put on one zero, their energies agreed within 0.13 meV per atom in nine of ten, but about one magnetic run in fifty ended in another state."}, "notes": ["The hull is built from a list of measured and predicted phases of these elements, in the same method. Most of those were relaxed by a learned potential and then loosely by DFT, which in a few left the potential's cell as it was.", "The formation energy leaves out zero-point energy, which matters with so much hydrogen.", "The cohesive energy is relative to free atoms, and not to free molecules.", "An organic compound can lie far above the hull and still keep, since its bonds change only over high barriers.", "The groups are judged by their atoms' distances, and leave out bonds to metals.", "A label such as C1 counts that element's sites, in the structure's order.", "The formation energy is relative to graphite, H₂ molecules and O₂ molecules.", "Our list of phases has no other structure of this formula, so none was compared.", "In a crystal of molecules, the gap in r²SCAN+rVV10 was typically 35 to 45% narrower than by G₀W₀ in our tests."], "structure": {"cell": {"a": 8.016, "b": 11.472, "c": 13.734, "beta": 96.15}, "sites": [["C", "4c", 0.011, 0, 0.2809], ["C", "4c", 0.0102, 0.7991, 0.3421], ["C", "4c", 0.0189, 0.8748, 0.2528], ["C", "4c", 0.0316, 0.2351, 0.3365], ["C", "4c", 0.0329, 0.672, 0.3169], ["C", "4c", 0.0481, 0.2023, 0.7556], ["C", "4c", 0.0564, 0.0851, 0.7836], ["C", "4c", 0.0884, 0.0329, 0.3734], ["C", "4c", 0.084, 0.6386, 0.7744], ["C", "4c", 0.0999, 0.1505, 0.401], ["C", "4c", 0.0939, 0.7296, 0.8559], ["C", "4c", 0.1661, 0.9441, 0.4398], ["C", "4c", 0.2413, 0.7065, 0.9315], ["H", "4c", 0.0045, 0.4915, 0.9413], ["H", "4c", 0.0233, 0.73, 0.1092], ["H", "4c", 0.0278, 0.4708, 0.7671], ["H", "4c", 0.0926, 0.5776, 0.4353], ["H", "4c", 0.1108, 0.8122, 0.6292], ["H", "4c", 0.1108, 0.3745, 0.4104], ["H", "4c", 0.1366, 0.8577, 0.2207], ["H", "4c", 0.1632, 0.6588, 0.3012], ["H", "4c", 0.1423, 0.9781, 0.8813], ["H", "4c", 0.1635, 0.2601, 0.8798], ["H", "4c", 0.1638, 0.175, 0.4715], ["H", "4c", 0.1426, 0.2093, 0.1036], ["H", "4c", 0.1704, 0.3505, 0.0035], ["H", "4c", 0.2095, 0.6273, 0.7508], ["H", "4c", 0.2303, 0.6199, 0.9628], ["O", "2a", 0, 0.4435, 0], ["O", "4c", 0.0077, 0.5984, 0.6072], ["O", "4c", 0.0334, 0.3509, 0.3533], ["O", "4c", 0.0304, 0.533, 0.8155], ["O", "4c", 0.1108, 0.2877, 0.8149], ["O", "4c", 0.1193, 0.8432, 0.8166], ["O", "4c", 0.1286, 0.0628, 0.8757], ["O", "4c", 0.1408, 0.8307, 0.4184], ["O", "4c", 0.2447, 0.4658, 0.484], ["O", "4c", 0.2522, 0.2897, 0.9913]], "relaxed_in": "r²SCAN+rVV10", "before_relaxation": {"source": "a measured one from the Crystallography Open Database", "space_group": "C2", "cell": {"a": 8.282, "b": 11.566, "c": 13.959, "beta": 97.55}, "sites": [["C", "4c", 0.0107, 0, 0.2802], ["C", "4c", 0.0107, 0.7995, 0.3398], ["C", "4c", 0.0188, 0.8749, 0.2524], ["C", "4c", 0.0284, 0.2319, 0.3374], ["C", "4c", 0.0312, 0.6731, 0.3153], ["C", "4c", 0.0505, 0.2006, 0.7538], ["C", "4c", 0.0572, 0.085, 0.7821], ["C", "4c", 0.0877, 0.032, 0.3721], ["C", "4c", 0.0885, 0.6409, 0.7737], ["C", "4c", 0.098, 0.1474, 0.4005], ["C", "4c", 0.0986, 0.7303, 0.8548], ["C", "4c", 0.1654, 0.9421, 0.4386], ["C", "4c", 0.2457, 0.7093, 0.9294], ["H", "4c", 0.001, 0.488, 0.951], ["H", "4c", 0.0008, 0.7273, 0.1142], ["H", "4c", 0.0249, 0.4862, 0.7714], ["H", "4c", 0.0768, 0.5652, 0.4132], ["H", "4c", 0.0948, 0.8105, 0.6367], ["H", "4c", 0.1059, 0.3626, 0.3976], ["H", "4c", 0.1202, 0.8598, 0.2254], ["H", "4c", 0.1431, 0.659, 0.3025], ["H", "4c", 0.1459, 0.9949, 0.8813], ["H", "4c", 0.1475, 0.2606, 0.8654], ["H", "4c", 0.1509, 0.1677, 0.4611], ["H", "4c", 0.1559, 0.2161, 0.1009], ["H", "4c", 0.181, 0.341, 0.002], ["H", "4c", 0.1971, 0.6317, 0.7539], ["H", "4c", 0.2412, 0.6314, 0.9547], ["O", "2a", 0, 0.4493, 0], ["O", "4c", 0.0053, 0.6007, 0.6091], ["O", "4c", 0.0293, 0.3472, 0.3561], ["O", "4c", 0.0432, 0.5347, 0.8143], ["O", "4c", 0.1158, 0.2866, 0.8116], ["O", "4c", 0.1182, 0.8445, 0.8169], ["O", "4c", 0.1303, 0.0645, 0.8738], ["O", "4c", 0.1408, 0.8299, 0.416], ["O", "4c", 0.2475, 0.4638, 0.487], ["O", "4c", 0.2492, 0.2901, 0.9934]]}}, "values": {"formation_energy_eV_per_atom": -0.542, "energy_above_hull_meV_per_atom": 209, "cohesive_energy_eV_per_atom": 4.87, "band_gap_eV": 2.92, "gap_is_direct": false, "least_direct_gap_eV": 2.96, "density_g_per_cm3": 1.71, "volume_Å3_per_atom": 8.37, "magnetic_order": "none", "covalent_groups_of_non_metals_per_formula_unit": {"C13H14O9": 2, "H2O": 1}, "dimensions_of_bonding": 0, "is_polar": true, "nearest_neighbours_Å": {"H–O": 0.97, "C–H": 1.08, "C–O": 1.23, "C–C": 1.39}, "neighbours": {"C1 and C8": "3 C at 1.39 to 1.49 Å", "C2, C3, C5, C9 and C11": "1 H at 1.10 Å, 1 O at 1.41 to 1.45 Å and 2 C at 1.49 to 1.53 Å", "C4, C6 and C7": "1 O at 1.34 to 1.36 Å and 2 C at 1.39 to 1.41 Å", "C10": "1 H at 1.08 Å and 2 C at 1.39 and 1.40 Å (C–C–C 119°)", "C12": "2 O at 1.23 and 1.34 Å and 1 C at 1.46 Å", "C13": "2 H at 1.09 Å (108° apart), 1 O at 1.42 Å and 1 C at 1.51 Å (O–C–C 111°)", "H1, H4 and H9": "1 O at 0.97 to 0.98 Å, facing 1 O at 1.79 to 1.85 Å (O–H···O 145 to 161°)", "H2, H5, H7, H8, H11, H12, H14 and H15": "1 C at 1.08 to 1.10 Å", "H3": "1 O at 0.97 Å, facing 1 O at 2.17 Å (O–H···O 167°)", "H6, H10 and H13": "1 O at 0.98 to 1.00 Å, facing 1 O at 1.65 to 1.74 Å (O–H···O 150 to 166°)", "O1": "2 H at 0.98 Å (112° apart)", "O2, O3, O4, O5, O7 and O10": "1 H at 0.97 to 1.00 Å and 1 C at 1.34 to 1.42 Å", "O6 and O8": "2 C at 1.34 to 1.45 Å (111 to 119° apart)", "O9": "1 C at 1.23 Å"}, "lowest_mixture_of_other_formulas": [{"formula": "H2O", "space_group": "R-3", "share_of_atoms": 0.6, "formation_energy_eV_per_atom": -1.067, "structure_is_from": "the Materials Project"}, {"formula": "C", "share_of_atoms": 0.32}, {"formula": "CO2", "space_group": "Pa-3", "share_of_atoms": 0.08, "formation_energy_eV_per_atom": -1.384, "structure_is_from": "the Materials Project"}], "energy_above_that_mixture_meV_per_atom": 209}, "measured": ["Measured at an unlisted temperature: a = 8.282 Å, b = 11.566 Å, c = 13.959 Å and β = 97.55° (Acta Crystallographica E, 2006; COD 2210546). The relaxed volume is 5.3% smaller. In the measured cell, the relaxed fractional coordinates put every atom but H within 0.12 Å of its measured place, and every H within 0.35 Å. A measured place of H is often rough, above all where it was found with X-rays, which hardly see H and put it too near the atom that it is bonded to."], "notes_on_the_results": {"notes": ["DFT reaches this structure both by itself and after a learned potential has taken the relaxation's first steps. No distortion of lower symmetry was looked for, except any that an order of spins or orbitals brings, so the crystal may be unstable against one.", "Its volume ends 5% smaller than in the measured structure from which it began. The calculation leaves out thermal and zero-point expansion.", "The strongest bonds, judged by their lengths, form separate C₁₃H₁₄O₉ and H₂O groups, and the shortest contact between those is H–O at 1.65 Å. That joins two of one kind of part, and not parts of different kinds. Between atoms other than H it is O–O at 2.56 Å.", "No moments survive from a start with parallel spins.", "The band gap is indirect, from the zone-boundary point k = (0, 1, 0.5) to the zone-boundary point k = (0, 0, 0.5). The least direct gap lies at the zone-boundary point k = (0, 1, 0.5). Here k is in the reciprocal axes of the conventional cell."]}, "run_times": {"relaxation_and_ground_state": ["The learned potential PET-MAD, first guess at the structure, which DFT may not use (75 atoms): 60 s on 4 vCPUs (AMD EPYC).", "r²SCAN+rVV10 single point, 2 runs (75 atoms, 18 k-points, spin-polarised): 22 to 54 s each on 16 vCPUs.", "r²SCAN+rVV10 relaxation, 4 runs (75 atoms): from 9 s (18 k-points, 2 steps) to 88 s (72 k-points, 2 steps) on 16 vCPUs, summing to 2.5 min.", "r²SCAN+rVV10 single point with band energies, 2 runs (75 atoms, 18 k-points): 24 s (bands at 41 k-points) and 42 s (bands at 54 k-points) on 16 vCPUs (AMD EPYC).", "Together these used 82 vCPU-minutes."]}}